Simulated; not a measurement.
{"property": "formation energy and charge levels of a defect in a 2D semiconductor or insulator", "host": "monolayer ZrS₂ (1T)", "formula": "ZrS2", "defect": "Sb on a site of S", "symbol": "Sb_S", "series": ["Atoms on a site of S, in monolayer ZrS₂, with what is put in changing", "Monolayers with Sb on the site of an anion, with the host changing"], "method": "Plane-wave PAW DFT in our DFT code, on a free-standing monolayer that repeats only in its plane, with no symmetry and no vibrations. r²SCAN+rVV10 made 61 rough relaxations in a cell of 36 sites at one k-point, from different sites, remade bonds, random moves and net spins, and from the lowest neutral shapes among 120 relaxations in the learned potential PET-MAD and in another. r²SCAN+rVV10 relaxed the lowest few at each charge in the main cell of 108 sites at Γ, and HSE06, which has no dispersion here, relaxed the lowest few of those, and each charge's shape at the next. r²SCAN+rVV10 also tried HSE06's lowest. rev-vdW-DF2 relaxed only r²SCAN+rVV10's lowest, or failing that HSE06's. Each of these three functionals has its own lattice, which is held. Forces were brought under 0.025 eV/Å. The charges from −2 to +2 were tried. The screened hybrid is a single point on HSE06's structure. It is r²SCAN with a share of exact exchange that follows the sheet's calculated screening, from 9% at short range to 100% at long range. Spin–orbit coupling is only in the values that name it, which are single points with any moment along the normal. Each listed charge's lowest state in the main cell was tested by our DFT code's search for lower electronic states. A charged cell is corrected to a lone defect by our own form of the dielectric-slab correction (after Komsa and others, Phys. Rev. X 4, 031044), with r²SCAN+rVV10's static polarisabilities and the far atoms' potentials.", "lab_check_and_known_error": "This kind missed its lab check for levels, sites and ionisation energies, and passed it for the type of doping. The levels were measured by tunnelling in Mo and W dichalcogenides on substrates, while these sheets are free, and are themselves uncertain by 0.1 to 0.35 eV. With spin–orbit shifts added, HSE06's one-electron levels missed 21 measured depths by 0.30 eV on average (14% of the gap, against a mark of 10%), mostly by being shallower, and ordered 87% of clearly different pairs rightly. Its charge transition levels missed 12 by 0.29 eV (15%), the screened hybrid's by 0.27 (14%), and both ordered only 55% rightly. HSE06 had the measured type of doping in 24 of 26 cases, and the site, shape or spin in 10 of 14, some of them measured on thicker crystals, and two hosts' ionisation energies missed by 3% on average. Before doubtful measurements were set aside those were 25 of 29, 10 of 15 and, for three hosts, 6%. No formation energy was checked against a measurement. In r²SCAN+rVV10, and mostly in Mo and W dichalcogenides, a cell about twice as large moved formation energies and levels by 0.02 eV on average (under 1% of the mean energy or gap), though a shallow carrier's can move by 0.2. In that functional VASP repeated 49 formation energies to 0.02 eV on average (0.7% of their mean size), and 99 levels to under 0.01 eV (0.3% of the gap). In 59 cases from across this kind, a search with three times the starts found an HSE06 state that was over 0.1 eV lower (4% of a typical gap) at 10 of 195 charges, by up to 0.85 eV, though at none in a Mo or W dichalcogenide.", "definitions": "A defect counts as named while its guests stay near their sites and no other atom leaves its own by most of a bond. Other defects of the same atoms, such as swaps, weren't searched in full. Charge transition levels are thermodynamic, between the lowest shapes and spins found at each charge, and include the weakly screened energy of charging a sheet in vacuum. Of the band gaps, only the screened hybrid's and G₀W₀'s have that energy too, so a level just beyond another method's edge (a negative depth) can be inside a free sheet's gap. The screened hybrid's depths can be a few tenths of an eV too large, as its gap is mostly wider than G₀W₀'s and lacks spin–orbit coupling. A substrate or a dielectric would narrow the gap, and make donors and acceptors shallower. A carrier spreads over the cell if its mean weight on the outer half of the atoms is over 60% of that on all. A charge that is only such a carrier isn't counted, and a method that doesn't hold a charge has no value for its levels. A defect that is positive at mid-gap acts as a donor, and one that is negative as an acceptor, while a neutral one may still be a deep trap. There two charges are given where a level lies within 0.1 eV, and a neutral defect's spread carrier counts as given up. The screening length is 2π times the in-plane polarisability. One-electron levels are Kohn–Sham eigenvalues above that method's valence band, aligned by the far atoms with no charge correction. They're among the ten bands on either side of the last filled one, less those that spread over the cell. Without spin or spin–orbit coupling each holds two electrons. HSE06's solid reservoirs have r²SCAN+rVV10's cells, which are scaled to its own minimum unless they hold layers, chains or molecules. In a limit that is rich in one of the host's elements, the monolayer sets the other's, and no further compound is considered. A method in which the monolayer is unstable against its elements has no such limits. Heights count from the bent sheet, and nearest atoms are in Å from the defect's middle, with z along the normal. Moments are Hirshfeld's. A small v is a vacancy.", "notes": ["Sb_S(+1) is counted, in r²SCAN+rVV10 and the runs that start from it, with a net spin of 2 μB and another shape. There: One Sb lies 0.64 Å outwards from a site of S, with 3 Zr at 3.16 Å. The sheet bends by 0.3 Å across the cell.", "At the charge -2, r²SCAN+rVV10 didn't hold a further electron at the defect.", "The charge +3 wasn't tried, and may be stable too."], "host_values": {"lattice_constants_Å": {"HSE06": [3.678], "r²SCAN+rVV10": [3.678], "rev-vdW-DF2": [3.664]}, "bonds_in_HSE06_Å": {"Zr–S": [2.56]}, "band_gap_eV": {"HSE06": 2.05, "screened hybrid": 2.86, "r²SCAN+rVV10": 1.54, "rev-vdW-DF2": 1.14, "r²SCAN+rVV10 with spin–orbit coupling": 1.49, "G₀W₀ from r²SCAN, on HSE06's structure": 2.77}, "valence_band_from_the_vacuum_eV": {"HSE06": -7.11, "screened hybrid": -7.51, "r²SCAN+rVV10": -6.8, "rev-vdW-DF2": -6.59, "r²SCAN+rVV10 with spin–orbit coupling": -6.76}, "static_screening_length_in_r²SCAN+rVV10_Å": 122.3, "carriers_trapped_by_the_perfect_sheet": {"about": "In the same cells and methods, the sheet with no defect was searched for a pair of holes or of electrons that traps itself, from joined atoms and broken bonds, and in HSE06 for a single carrier, from a few distortions. A positive depth means that they are lower trapped than in the band, and a negative one that the state is metastable. No barrier to trapping was calculated, and none of this was checked against a measurement.", "states": [{"carriers": "two holes", "structure_in_HSE06": "Of the host's atoms, these have drawn together: S–S from 3.68 to 2.08 Å. Of the host's atoms, these have drawn apart: S–Zr from 2.56 to 3.67 Å (×2). The sheet bends by 0.3 Å across the cell.", "transition": "(+2/0)", "above_the_valence_band_eV": {"HSE06": -0.04, "screened hybrid": 0.24, "r²SCAN+rVV10": -0.44}}]}, "formation_energy_eV_per_formula_unit": {"HSE06": -5.29, "r²SCAN+rVV10": -5.19, "rev-vdW-DF2": -4.7}}, "formation_energy_when_neutral_eV": {"from solid Sb (R-3m) and α-S": {"HSE06": 3.37, "r²SCAN+rVV10": 3.38, "rev-vdW-DF2": 3.15}, "on the two limits": "They are lower bounds, since a guest's own compounds with the host's elements may form first, which can raise them by several eV.", "Zr-rich, with Sb from solid Sb (R-3m)": {"HSE06": 0.72, "r²SCAN+rVV10": 0.78, "rev-vdW-DF2": 0.8}, "S-rich, with Sb from solid Sb (R-3m)": {"HSE06": 3.37, "r²SCAN+rVV10": 3.38, "rev-vdW-DF2": 3.15}}, "charge_with_the_Fermi_level_at_mid_gap": {"HSE06": "+2 or +1", "screened hybrid": "+2 or +1", "r²SCAN+rVV10": "+1", "rev-vdW-DF2": "+1 or 0"}, "charges_stable_within_the_gap": {"HSE06": [2, 1, 0, -1], "screened hybrid": [2, 1, 0, -1]}, "charge_transition_levels": [{"transition": "(+2/+1)", "caution": "Some of these results are doubtful; see the notes after them.", "from_the_vacuum_eV": {"HSE06": -6.16, "screened hybrid": -6.17, "r²SCAN+rVV10": -6.2, "rev-vdW-DF2": -6.14, "r²SCAN+rVV10 with spin–orbit coupling": -6.2}, "above_the_valence_band_eV": {"HSE06": 0.95, "screened hybrid": 1.34, "r²SCAN+rVV10": 0.6, "rev-vdW-DF2": 0.45, "r²SCAN+rVV10 with spin–orbit coupling": 0.56}, "below_the_conduction_band_eV": {"HSE06": 1.1, "screened hybrid": 1.52, "r²SCAN+rVV10": 0.93, "rev-vdW-DF2": 0.68, "r²SCAN+rVV10 with spin–orbit coupling": 0.94}, "notes_on_the_results": {"caution": ["At the charge +1, r²SCAN+rVV10 has another shape or spin than HSE06, and rev-vdW-DF2 starts from that."]}}, {"transition": "(+1/0)", "caution": "Some of these results are doubtful; see the notes after them.", "from_the_vacuum_eV": {"HSE06": -5.84, "screened hybrid": -5.97, "r²SCAN+rVV10": -5.91, "rev-vdW-DF2": -5.95, "r²SCAN+rVV10 with spin–orbit coupling": -5.93}, "above_the_valence_band_eV": {"HSE06": 1.27, "screened hybrid": 1.54, "r²SCAN+rVV10": 0.89, "rev-vdW-DF2": 0.65, "r²SCAN+rVV10 with spin–orbit coupling": 0.83}, "below_the_conduction_band_eV": {"HSE06": 0.78, "screened hybrid": 1.32, "r²SCAN+rVV10": 0.64, "rev-vdW-DF2": 0.49, "r²SCAN+rVV10 with spin–orbit coupling": 0.66}, "notes_on_the_results": {"caution": ["At the charge +1, r²SCAN+rVV10 has another shape or spin than HSE06, and rev-vdW-DF2 starts from that."]}}, {"transition": "(0/-1)", "from_the_vacuum_eV": {"HSE06": -5.71, "screened hybrid": -5.74, "r²SCAN+rVV10": -5.7, "rev-vdW-DF2": -5.74, "r²SCAN+rVV10 with spin–orbit coupling": -5.68}, "above_the_valence_band_eV": {"HSE06": 1.4, "screened hybrid": 1.77, "r²SCAN+rVV10": 1.1, "rev-vdW-DF2": 0.85, "r²SCAN+rVV10 with spin–orbit coupling": 1.07}, "below_the_conduction_band_eV": {"HSE06": 0.65, "screened hybrid": 1.09, "r²SCAN+rVV10": 0.44, "rev-vdW-DF2": 0.29, "r²SCAN+rVV10 with spin–orbit coupling": 0.42}}], "agreement_of_the_methods": "HSE06, r²SCAN+rVV10 and rev-vdW-DF2 agree on the sign of the formation energy from the elements, and span 0.23 eV, or 7% of the largest. HSE06, screened hybrid, r²SCAN+rVV10 and rev-vdW-DF2 agree on its charge at mid-gap, though a level lies close to there. From the vacuum, the 4 functionals' (+2/+1) levels span 0.06 eV, or 3% of HSE06's gap. From the vacuum, the 4 functionals' (+1/0) levels span 0.13 eV, or 6% of HSE06's gap. From the vacuum, the 4 functionals' (0/-1) levels span 0.04 eV, or 2% of HSE06's gap.", "states": [{"charge": 2, "method": "HSE06", "net_spin_μB": 1, "structure": "One Sb lies 0.78 Å outwards and 0.99 Å sideways from a site of S, with 1 S at 2.51 Å and 2 Zr at 3.06 and 3.30 Å. From it, that site's other neighbours are 1 Zr at 4.06 Å. The sheet bends by 0.4 Å across the cell.", "largest_moments_μB": ["Sb 0.54", "S 0.08", "Zr 0.07", "S 0.06"], "Bader_charges_e": ["Sb +0.21"], "one_electron_levels_in_the_gap_eV": {"HSE06": ["0.03: up, filled, 45% on S, 38% on Sb, 17% on Zr", "0.85: up, filled, 44% on Sb, 38% on S, 19% on Zr", "0.20: down, filled, 46% on Sb, 33% on S, 21% on Zr", "1.93: down, empty, 42% on Zr, 34% on S, 24% on Sb"], "r²SCAN+rVV10 with spin–orbit coupling": ["0.06: filled", "0.70: filled", "1.39: empty"]}, "charge_correction_eV": 1.84, "nearest_atoms": ["Sb 0.49 -0.08 1.88", "S 2.88 0.02 1.11", "Zr -0.46 -2.19 -0.47", "Zr -2.54 1.27 -0.48", "Zr 1.43 1.21 -0.73", "S 1.36 -3.06 1.11", "S 1.31 3.11 1.03", "S -2.19 -3.00 1.20", "S -4.00 0.13 1.22", "S -2.25 3.15 1.15", "S -2.32 -0.97 -1.66", "S -0.57 2.21 -1.81", "S 1.35 -1.06 -1.87"]}, {"charge": 1, "method": "HSE06", "net_spin_μB": 0, "structure": "One Sb lies 0.65 Å outwards and 0.77 Å sideways from a site of S, with 1 S at 2.57 Å and 3 Zr at 2.97, 3.04 and 3.72 Å. The sheet bends by 0.3 Å across the cell.", "Bader_charges_e": ["Sb -0.13"], "one_electron_levels_in_the_gap_eV": {"HSE06": ["0.29: filled, 49% on Sb, 29% on S, 22% on Zr", "1.02: filled, 41% on Sb, 31% on S, 28% on Zr"], "r²SCAN+rVV10 with spin–orbit coupling": ["0.12: filled", "0.43: filled", "0.52: filled", "1.24: empty", "1.39: empty"]}, "charge_correction_eV": 0.46, "nearest_atoms": ["Sb 0.00 0.00 1.84", "S 1.20 -2.19 1.22", "Zr 1.44 1.65 -0.27", "Zr -2.50 1.72 -0.32", "Zr -0.53 -1.58 -0.62", "S 3.29 0.55 1.20", "S -2.29 3.60 1.34", "S -2.31 -2.56 1.07", "S 1.36 3.66 1.32", "S -4.08 0.54 1.24", "S -0.49 2.68 -1.53", "S -2.40 -0.40 -1.74", "S 1.41 -0.41 -1.78"], "next_states_found": [{"higher_by_eV": {"HSE06": 0.05}, "net_spin_μB": 2, "structure": "One Sb lies 0.68 Å outwards from a site of S, with 3 Zr at 3.18 Å. The sheet bends by 0.2 Å across the cell."}]}, {"charge": 0, "method": "HSE06", "net_spin_μB": 1, "structure": "One Sb lies 0.59 Å outwards and 0.09 Å sideways from a site of S, with 3 Zr at 2.97 and 3.02 (×2) Å.", "largest_moments_μB": ["Sb 0.52", "Zr 0.09", "Zr 0.09"], "Bader_charges_e": ["Sb -0.59"], "one_electron_levels_in_the_gap_eV": {"HSE06": ["0.27: up, filled, 54% on Sb, 28% on S, 18% on Zr", "0.55: up, filled, 43% on S, 36% on Sb, 20% on Zr", "0.77: up, filled, 40% on Sb, 35% on S, 25% on Zr", "0.46: down, filled, 53% on Sb, 27% on S, 20% on Zr", "0.93: down, filled, 40% on Sb, 32% on S, 28% on Zr", "1.71: down, empty, 36% on Sb, 36% on Zr, 28% on S"], "r²SCAN+rVV10 with spin–orbit coupling": ["0.15: filled", "0.21: filled", "0.46: filled", "0.67: filled", "0.76: filled", "1.18: empty"]}, "nearest_atoms": ["Sb 0.00 0.00 1.95", "Zr -0.10 -2.18 -0.13", "Zr -1.95 1.01 -0.13", "Zr 1.80 1.05 -0.17", "S -1.87 3.08 1.39", "S 1.73 -3.15 1.39", "S 1.76 -1.10 -1.51", "S -0.08 2.08 -1.51", "S -1.94 -1.11 -1.51", "S 3.60 -0.03 1.36", "S 1.77 3.14 1.36", "S -3.75 -0.06 1.38", "S -1.93 -3.21 1.38"], "next_states_found": [{"higher_by_eV": {"HSE06": 0.56}, "net_spin_μB": 1, "structure": "One Sb lies 0.64 Å outwards and 0.76 Å sideways from a site of S, with 1 S at 2.57 Å and 3 Zr at 2.96, 3.04 and 3.71 Å. The sheet bends by 0.3 Å across the cell."}]}, {"charge": -1, "method": "HSE06", "net_spin_μB": 0, "structure": "One Sb lies 0.57 Å outwards from a site of S, with 3 Zr at 2.86 Å.", "Bader_charges_e": ["Sb -0.93"], "one_electron_levels_in_the_gap_eV": {"HSE06": ["0.51: filled, 48% on Sb, 30% on S, 22% on Zr", "0.75 (×2): filled, 40% on Sb, 31% on S, 29% on Zr"], "r²SCAN+rVV10 with spin–orbit coupling": ["0.29 (×2): filled", "0.59 (×2): filled", "0.70 (×2): filled"]}, "charge_correction_eV": 0.44, "nearest_atoms": ["Sb 0.00 0.00 2.12", "Zr 1.82 1.05 0.19", "Zr 0.00 -2.10 0.19", "Zr -1.82 1.05 0.19", "S 1.82 -1.05 -1.27", "S -1.82 -1.05 -1.27", "S 0.00 2.10 -1.27", "S -3.76 -0.02 1.54", "S -1.87 3.27 1.54", "S 3.76 -0.02 1.54", "S 1.87 3.27 1.54", "S -1.90 -3.25 1.54", "S 1.90 -3.25 1.54"]}], "run_times": ["r²SCAN+rVV10 single point in our DFT code (36 atoms): 11 s on 4 vCPUs (AMD EPYC).", "r²SCAN+rVV10 rough relaxations of the search, up to eight in turn, in our DFT code, 16 runs (36 atoms): 24 to 830 s each on 4 vCPUs (AMD EPYC 9755).", "relaxations with a learned potential, and not DFT (36 atoms): 6 s on one shared H100.", "relaxations with the learned potential PET-MAD, and not DFT (36 atoms): 48 s on 16 vCPUs (Intel Xeon).", "r²SCAN+rVV10 single point in our DFT code, 6 runs (108 atoms): 29 to 344 s each on 16 vCPUs (AMD EPYC, AMD EPYC 9755, Intel Xeon 6975P-C, Intel Xeon Platinum 8124M).", "r²SCAN+rVV10 relaxation in our DFT code, 9 runs (108 atoms): 101 to 288 s each on 16 vCPUs (AMD EPYC 9755, Intel Xeon 6975P-C, Intel Xeon Platinum 8488C).", "HSE06 single point in our DFT code (108 atoms): 15 s on one H200.", "HSE06 relaxation in our DFT code, 12 runs (108 atoms): 13 to 30 s each on one H100.", "HSE06 search for a lower electronic state in our DFT code, 5 runs (108 atoms): 30 to 41 s each on one H100.", "r²SCAN+rVV10 search for a lower electronic state in our DFT code, 5 runs (108 atoms): 273 to 518 s each on 16 vCPUs (AMD EPYC 9755, Intel Xeon 6975P-C).", "screened hybrid single point in our DFT code (108 atoms): 24 s on one H100.", "screened hybrid single point with a search for a lower electronic state in our DFT code, 4 runs (108 atoms): 40 to 107 s each on one H100.", "rev-vdW-DF2 single point in our DFT code (108 atoms): 21 s on 16 vCPUs (AMD EPYC).", "rev-vdW-DF2 relaxation with a search for a lower electronic state in our DFT code, 4 runs (108 atoms): 113 to 286 s each on 16 vCPUs (AMD EPYC 9755, Intel Xeon 6975P-C, Intel Xeon Platinum 8488C).", "r²SCAN+rVV10 spin–orbit single point in our DFT code (108 atoms): 16 s on one H200.", "r²SCAN+rVV10 spin–orbit single point with a search for a lower electronic state in our DFT code, 4 runs (108 atoms): 17 to 50 s each on one H100."]}